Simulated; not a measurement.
{"formula": "Ti6Sb2S", "space_group": "P-62m", "property": "electric field gradients and quadrupole couplings", "method": {"name": "r²SCAN", "program": "dft", "known_error": "In our tests on 74 crystals, none a known magnet or with a U, 83 quadrupole couplings lay typically 10% from the measured ones, but small ones can be far off, and in four salts with nearly degenerate d orbitals Fe's Mössbauer splittings were mostly 1.6 to 3 times too large."}, "notes": ["The gradients are for atoms at rest. Vzz is the tensor's principal value of largest size. A coupling is the size of eQVzz/h, for the isotope's tabulated quadrupole moment Q (Stone, IAEA, INDC(NDS)-0833, 2021). A site's number counts its element's sites in the structure's order.", "Spin–orbit coupling is left out, which can move the gradients at and beside Sb. In our tests it moved some heavy elements' by next to nothing, and Bi's in Bi₂Se₃ by over half.", "The gradients are those of the magnetic state, whose order, uneven filling of the orbitals or slight distortion can give a site a gradient or an asymmetry that the structure's symmetry forbids. Where it makes a site's atoms differ, the largest is given. An NQR line leaves out the hyperfine field of that order, which would split it."], "caution": "Some of these results are doubtful; see the notes after them.", "structure": {"cell": {"a": 7.116, "c": 3.511}, "sites": [["Ti", "3f", 0.2383, 0, 0], ["Ti", "3g", 0.6322, 0, 0.5], ["Sb", "2c", "1/3", "2/3", 0], ["S", "1b", 0, 0, 0.5]], "relaxed_in": "r²SCAN", "starting_structure": "a calculated one from the Alexandria database"}, "values": {"sites": {"Ti1": {"Vzz_1e21_V_per_m2": -3.23, "asymmetry": 0.21, "isotope": "49Ti", "quadrupole_coupling_size_MHz": 19.3, "highest_NQR_line_MHz": 4.12}, "Ti2": {"Vzz_1e21_V_per_m2": 1.77, "asymmetry": 0.51, "isotope": "49Ti", "quadrupole_coupling_size_MHz": 10.5, "highest_NQR_line_MHz": 2.2}, "Sb": {"Vzz_1e21_V_per_m2": 4.22, "asymmetry": 0.0, "Vzz_axis": "along c", "isotope": "121Sb", "quadrupole_coupling_size_MHz": 55.3, "highest_NQR_line_MHz": 16.6}, "S": {"Vzz_1e21_V_per_m2": -1.94, "asymmetry": 0.0, "isotope": "33S", "quadrupole_coupling_size_MHz": 3.25, "highest_NQR_line_MHz": 1.62}}}, "ground_state": {"method": "r²SCAN", "program": "dft", "energy_above_hull_meV_per_atom": 27, "magnetic_order": "ferromagnetic", "kind_of_order_is_decided_in_this_method": false}, "notes_on_the_results": {"notes": ["By Löwdin's projections, Sb's p orbital along the axis of Vzz holds 1.25 electrons, and the two across it 1.31 each on average. These counts move charge from anions to cations, so they compare only between sites with like neighbours, and to about 0.03 electron. In our tests an imbalance of under 0.2 electron followed the gradient poorly.", "At Ti1, Ti2 and S, a coarser mesh of k-points may change the gradient by up to a quarter, or by 0.04 × 10²¹ V/m² where it is small.", "The remaining notes are on the crystal's structure and ground state.", "The magnetic order is undecided, since the lowest states are too close to rank with confidence. DFT often gives a metal weak moments that the real one lacks, so this one's may not be real."]}, "run_times": {"this_property": ["r²SCAN single point with electric field gradients, 2 runs (9 atoms, spin-polarised): 57 s (1,458 k-points) and 1.8 min (3,312 k-points) on 16 vCPUs (AMD EPYC).", "r²SCAN single point (9 atoms, 686 k-points, spin-polarised): 2.2 min on 4 vCPUs (AMD EPYC).", "Together these used 52 vCPU-minutes."]}}